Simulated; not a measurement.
{"formula": "Hf5Zr5Sb6", "space_group": "Amm2", "property": "relaxed structure and formation energy", "method": {"name": "r²SCAN", "program": "dft", "known_error": "On compounds other than oxides and halides in our tests, it missed measured formation enthalpies by 0.06 eV per atom and volumes by 1.6% on average. Its competing phases and elements may have used any of our builds. Put on one zero, their energies agreed within 0.13 meV per atom in nine of ten, but about one magnetic run in fifty ended in another state."}, "notes": ["A learned potential took the relaxation's first steps, and DFT finished it. No distortion of lower symmetry was looked for, except any that an order of spins or orbitals brings, so the crystal may be unstable against one.", "The values with spin–orbit coupling rest on a further run, with no atom moved and the spins started along c. All the others leave it out.", "The hull is built from a list of measured and predicted phases of these elements, in the same method. Most of those were relaxed by a learned potential and then loosely by DFT, which in a few left the potential's cell as it was.", "In our tests the cohesive energies of 22 transition metals missed by 0.4 eV per atom on average, and a compound carries its elements' errors in proportion.", "The states at the Fermi level are averaged over about 0.1 eV.", "A label such as Hf1 counts that element's sites, in the structure's order.", "The formation energy is relative to hcp Hf, ω-Zr (lower in r²SCAN than its usual form) and rhombohedral Sb.", "Our list of phases has no other structure of this formula, so none was compared."], "caution": "Some of these results are doubtful; see the notes after them.", "values": {"formation_energy_eV_per_atom": -0.644, "energy_above_hull_meV_per_atom": 49, "cohesive_energy_eV_per_atom": 5.36, "band_gap_eV": 0.0, "states_at_fermi_level_per_eV_per_atom": 0.7, "unenhanced_sommerfeld_coefficient_mJ_per_K2_per_mol_of_atoms": 1.66, "density_g_per_cm3": 9.75, "volume_Å3_per_atom": 22.13, "magnetic_order": "ferromagnetic", "kind_of_order_is_decided_in_this_method": false, "net_moment_μB_per_formula_unit": 2.46, "formation_energy_with_spin_orbit_eV_per_atom": -0.645, "band_gap_with_spin_orbit_eV": 0.0, "states_at_fermi_level_with_spin_orbit_per_eV_per_atom": 0.69, "dimensions_of_bonding": 3, "is_polar": true, "nearest_neighbours_Å": {"Hf–Hf": 2.86, "Hf–Sb": 2.87, "Zr–Sb": 2.88}, "neighbours": {"Hf1": "5 Sb (2 at 2.87, 1 at 3.01 and 2 at 3.07 Å), 4 Hf at 3.51 Å and 6 Zr (4 at 3.58 and 2 at 3.73 Å)", "Hf2": "3 Hf (2 at 2.86 and 1 at 3.51 Å), 6 Sb (4 at 2.98 and 2 at 2.99 Å) and 5 Zr at 3.49 to 3.52 Å", "Zr1": "5 Sb (2 at 2.88, 1 at 3.00 and 2 at 3.07 Å), 4 Hf at 3.49 Å and 6 Zr (4 at 3.59 and 2 at 3.76 Å)", "Zr2": "5 Sb (2 at 2.89, 1 at 3.03 and 2 at 3.08 Å), 5 Hf (2 at 3.50, 2 at 3.52 and 1 at 3.73 Å) and 5 Zr (2 at 3.58, 2 at 3.59 and 1 at 3.70 Å)", "Zr3": "5 Sb at 2.88 to 3.07 Å, 6 Hf (2 at 3.50, 2 at 3.51 and 2 at 3.58 Å) and 4 Zr (2 at 3.58, 1 at 3.72 and 1 at 3.76 Å)", "Sb1": "4 Zr (2 at 2.89 and 2 at 3.07 Å), 5 Hf (4 at 2.98 and 1 at 3.01 Å) and 2 Sb at 3.43 Å", "Sb2": "3 Zr (2 at 2.88 and 1 at 3.00 Å), 6 Hf (4 at 2.98 and 2 at 3.07 Å) and 2 Sb at 3.43 Å", "Sb3": "5 Hf (1 at 2.87, 2 at 2.98 and 2 at 2.99 Å), 4 Zr (1 at 2.89, 1 at 3.03 and 2 at 3.07 Å) and 2 Sb at 3.44 Å", "Sb4": "5 Zr at 2.88 to 3.08 Å, 4 Hf (2 at 2.98 and 2 at 2.99 Å) and 2 Sb at 3.44 Å"}, "lowest_mixture_of_other_formulas": [{"formula": "Hf9Zr3Sb7", "space_group": "P-6", "share_of_atoms": 0.521, "formation_energy_eV_per_atom": -0.631, "structure_is_from": "our own calculations"}, {"formula": "Zr10Sb7", "space_group": "P-31m", "share_of_atoms": 0.391, "formation_energy_eV_per_atom": -0.831, "structure_is_from": "our own calculations"}, {"formula": "Hf3Sb", "space_group": "I-4", "share_of_atoms": 0.088, "formation_energy_eV_per_atom": -0.439, "structure_is_from": "the Materials Project"}], "energy_above_that_mixture_meV_per_atom": 49}, "structure": {"cell": {"a": 5.722, "b": 14.609, "c": 8.471}, "sites": [["Hf", "2a", 0, 0, 0], ["Hf", "8f", 0.25, 0.1669, 0.2447], ["Zr", "2b", 0.5, 0, 0.4866], ["Zr", "4d", 0, 0.1267, 0.6182], ["Zr", "4e", 0.5, 0.1272, 0.8727], ["Sb", "2a", 0, 0, 0.3559], ["Sb", "2b", 0.5, 0, 0.1323], ["Sb", "4d", 0, 0.1934, 0.939], ["Sb", "4e", 0.5, 0.1935, 0.5512]], "relaxed_in": "r²SCAN", "before_relaxation": {"source": "a calculated one from the Alexandria database", "space_group": "Amm2", "cell": {"a": 5.749, "b": 14.411, "c": 8.6}, "sites": [["Hf", "2a", 0, 0, 0], ["Hf", "8f", 0.2502, 0.168, 0.2388], ["Zr", "2b", 0.5, 0, 0.4726], ["Zr", "4d", 0, 0.1192, 0.6199], ["Zr", "4e", 0.5, 0.1221, 0.8614], ["Sb", "2a", 0, 0, 0.3483], ["Sb", "2b", 0.5, 0, 0.127], ["Sb", "4d", 0, 0.1953, 0.9362], ["Sb", "4e", 0.5, 0.1945, 0.5431]]}}, "notes_on_the_results": {"notes": ["The relaxed crystal is itself among the listed phases, one from Alexandria.", "The magnetic order is undecided, since the lowest states are too close to rank with confidence. DFT often gives a metal weak moments that the real one lacks, so this one's may not be real."]}, "run_times": {"relaxation_and_ground_state": ["The learned potential PET-MAD, first guess at the structure, which DFT may not use (16 atoms): 12 s on 4 vCPUs (AMD EPYC).", "r²SCAN single point, 2 runs (16 atoms): 50 s (90 k-points, light settings) and 58 s (24 k-points, spin-polarised) on 4 vCPUs (Intel Xeon).", "r²SCAN single point, 29 runs (spin-polarised): from 29 s (16 atoms, 90 k-points, light settings) to 6.3 min (32 atoms, 162 k-points) on 16 vCPUs, summing to 60 min.", "r²SCAN relaxation, 2 runs (spin-polarised): 84 s (16 atoms, 120 k-points, 5 steps) and 9.4 min (32 atoms, 162 k-points, 6 steps) on 16 vCPUs (Intel Xeon).", "r²SCAN single point with band energies (16 atoms, 324 k-points, bands at 124 k-points, spin-polarised): 2.4 min on 16 vCPUs (Intel Xeon).", "r²SCAN single point with density of states (16 atoms, 60 k-points, 480-point k-mesh for the density of states, spin-polarised): 1.9 min on 16 vCPUs (Intel Xeon).", "r²SCAN+SOC single point with density of states (16 atoms, 60 k-points, 480-point k-mesh for the density of states): 3.1 min on 16 vCPUs (Intel Xeon).", "Together these used 21 vCPU-hours."]}}